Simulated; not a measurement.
{"series": "Cs through openings in monolayer GaSe", "what_changes": "the opening", "about": "These values are gathered from the members' own records, and the series may have further members that aren't given here. A pair of members is compared in the methods that have both. The methods disagree on it if two put it in opposite orders, each by more than any stated margin, and it's otherwise too close to tell if one is within that margin. Signs are counted likewise. A percentage is null where the mean size is within the margin. Agreement between methods doesn't show that they're right.", "quantities": [{"quantity": "the barrier for one neutral atom to pass through, from where it lands on the upper face (0 where it falls into the opening; a low one can hide a deep trap, as it leaves out the energy to get away), in eV", "methods_and_checks": ["Plane-wave PAW DFT in our DFT code, on a neutral, free-standing sheet. r²SCAN+rVV10 (in TaS₂ and NbS₂, rev-vdW-DF2) relaxed the minima and paths, which the learned potential PET-MAD-S 1.6 proposed, and the other functionals are single points at its structures. The barriers are unchecked, as we found no measured one for a metal's passage through a known opening. Against related measurements, mostly on supported sheets or bulk crystals, r²SCAN+rVV10 missed two of our marks. Taking a top under the free atom's energy plus 0.3 eV as passable, it gave 4 of 5 reported outcomes (3 of them inferred with DFT's help), but not the only one that was blocked, Au at bilayer silica. For K on graphene it gave a binding 46% (0.46 eV) stronger, and a height just over 7% lower, than those on graphite, against marks of 25% and 7%. It met our marks on 6 bond lengths in graphene's holes (1.2% off on average; 4 are EXAFS fits of N-doped carbon powders) and on adatoms' sites and magnetism (5 of 6 right, but not Co's site). The search can miss a lower path or minimum. A second one, with other random starts and twice the effort, moved 5 of 58 random cases' barriers by over 0.1 eV: one down by 0.4 eV (53%), and four up by 8 to 14%. Another learned potential led DFT to a barrier over 0.1 eV lower in 2 of 27 (by 4 to 5%), and to such a deeper minimum in 1 of 28 (by 7% of its binding). Cells about twice as large moved 10 barriers by 0.05 eV on average (1.5% of their mean, but 45% of the smallest), and their binding energies by up to 7%, though the cases that depend most on the k-mesh weren't among them. In 4 cases VASP, on the same structures, differed by up to 0.02 eV in the barrier (at most 8%) and up to 0.13 eV in the binding energy (29% of that one)."], "members": [{"member": "no defect", "note": "The finer k-mesh moved r²SCAN+rVV10's barrier from 4.34 to 4.71 eV, so it probably depends on the cell's size too. On that mesh the guest leaves a band partly filled, which at this coverage costs an energy that a lone atom wouldn't pay.", "r²SCAN+rVV10": 4.71, "HSE06+rVV10": 4.42, "rev-vdW-DF2": 4.49, "RPBE": 4.51}, {"member": "one Se vacancy in the upper face", "note": "The finer k-mesh moved r²SCAN+rVV10's barrier from 4.68 to 5.20 eV, so it probably depends on the cell's size too.", "r²SCAN+rVV10": 5.2, "HSE06+rVV10": 4.88, "rev-vdW-DF2": 4.49, "RPBE": 4.65}], "agreement": {"margin": 0.1, "all methods": {"on_each_member's_sign": {"agree": 2, "disagree": 0}, "on_each_pair's_order": {"agree": 0, "disagree": 0, "too_close_to_tell": 1}}, "HSE06+rVV10 against r²SCAN+rVV10": {"on_each_member's_sign": {"agree": 2, "disagree": 0}, "on_each_pair's_order": {"agree": 1, "disagree": 0}, "mean_difference": -0.305, "mean_absolute_difference_as_percent_of_the_mean_size": 6.2, "mean_absolute_difference_in_changes_between_members_as_percent_of_their_mean_size": 6.1}, "rev-vdW-DF2 against r²SCAN+rVV10": {"on_each_member's_sign": {"agree": 2, "disagree": 0}, "on_each_pair's_order": {"agree": 0, "disagree": 0, "too_close_to_tell": 1}, "mean_difference": -0.465, "mean_absolute_difference_as_percent_of_the_mean_size": 9.4, "mean_absolute_difference_in_changes_between_members_as_percent_of_their_mean_size": 100.0}, "RPBE against r²SCAN+rVV10": {"on_each_member's_sign": {"agree": 2, "disagree": 0}, "on_each_pair's_order": {"agree": 1, "disagree": 0}, "mean_difference": -0.375, "mean_absolute_difference_as_percent_of_the_mean_size": 7.6, "mean_absolute_difference_in_changes_between_members_as_percent_of_their_mean_size": 71.4}}}, {"quantity": "the atom's binding energy in the deepest minimum that was found at the opening with the sheet's atoms in their places, from the free atom (positive where it binds), in eV", "methods_and_checks": ["Plane-wave PAW DFT in our DFT code, on a neutral, free-standing sheet. r²SCAN+rVV10 (in TaS₂ and NbS₂, rev-vdW-DF2) relaxed the minima and paths, which the learned potential PET-MAD-S 1.6 proposed, and the other functionals are single points at its structures. The barriers are unchecked, as we found no measured one for a metal's passage through a known opening. Against related measurements, mostly on supported sheets or bulk crystals, r²SCAN+rVV10 missed two of our marks. Taking a top under the free atom's energy plus 0.3 eV as passable, it gave 4 of 5 reported outcomes (3 of them inferred with DFT's help), but not the only one that was blocked, Au at bilayer silica. For K on graphene it gave a binding 46% (0.46 eV) stronger, and a height just over 7% lower, than those on graphite, against marks of 25% and 7%. It met our marks on 6 bond lengths in graphene's holes (1.2% off on average; 4 are EXAFS fits of N-doped carbon powders) and on adatoms' sites and magnetism (5 of 6 right, but not Co's site). The search can miss a lower path or minimum. A second one, with other random starts and twice the effort, moved 5 of 58 random cases' barriers by over 0.1 eV: one down by 0.4 eV (53%), and four up by 8 to 14%. Another learned potential led DFT to a barrier over 0.1 eV lower in 2 of 27 (by 4 to 5%), and to such a deeper minimum in 1 of 28 (by 7% of its binding). Cells about twice as large moved 10 barriers by 0.05 eV on average (1.5% of their mean, but 45% of the smallest), and their binding energies by up to 7%, though the cases that depend most on the k-mesh weren't among them. In 4 cases VASP, on the same structures, differed by up to 0.02 eV in the barrier (at most 8%) and up to 0.13 eV in the binding energy (29% of that one)."], "members": [{"member": "no defect", "note": "The finer k-mesh moved r²SCAN+rVV10's barrier from 4.34 to 4.71 eV, so it probably depends on the cell's size too. On that mesh the guest leaves a band partly filled, which at this coverage costs an energy that a lone atom wouldn't pay.", "r²SCAN+rVV10": 1.33, "HSE06+rVV10": 1.26, "rev-vdW-DF2": 1.45, "RPBE": 0.92}, {"member": "one Se vacancy in the upper face", "note": "The finer k-mesh moved r²SCAN+rVV10's barrier from 4.68 to 5.20 eV, so it probably depends on the cell's size too.", "r²SCAN+rVV10": 2.62, "HSE06+rVV10": 2.52, "rev-vdW-DF2": 2.28, "RPBE": 1.87}], "agreement": {"margin": 0.1, "all methods": {"on_each_member's_sign": {"agree": 2, "disagree": 0}, "on_each_pair's_order": {"agree": 1, "disagree": 0}}, "HSE06+rVV10 against r²SCAN+rVV10": {"on_each_member's_sign": {"agree": 2, "disagree": 0}, "on_each_pair's_order": {"agree": 1, "disagree": 0}, "mean_difference": -0.085, "mean_absolute_difference_as_percent_of_the_mean_size": 4.3, "mean_absolute_difference_in_changes_between_members_as_percent_of_their_mean_size": 2.3}, "rev-vdW-DF2 against r²SCAN+rVV10": {"on_each_member's_sign": {"agree": 2, "disagree": 0}, "on_each_pair's_order": {"agree": 1, "disagree": 0}, "mean_difference": -0.11, "mean_absolute_difference_as_percent_of_the_mean_size": 11.6, "mean_absolute_difference_in_changes_between_members_as_percent_of_their_mean_size": 35.7}, "RPBE against r²SCAN+rVV10": {"on_each_member's_sign": {"agree": 2, "disagree": 0}, "on_each_pair's_order": {"agree": 1, "disagree": 0}, "mean_difference": -0.58, "mean_absolute_difference_as_percent_of_the_mean_size": 29.4, "mean_absolute_difference_in_changes_between_members_as_percent_of_their_mean_size": 26.4}}}]}